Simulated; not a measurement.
{"formula": "V4GaSiN2", "space_group": "P-6m2", "property": "orbital make-up of the electronic states", "method": {"name": "r²SCAN, with Löwdin's projections of the states", "program": "our DFT code", "known_error": "In our tests on 61 crystals, our DFT code and VASP agreed within 0.05 eV on a centre and 1 point on a share nine times in ten, but another choice of orbitals often changes a share by 10 to 60% of itself, and typically moves a centre by 0.1 eV, or by 0.3 for an early metal's d and 0.7 for a metal's p."}, "notes": ["Our DFT code projects the states on free atoms' orbitals, made orthogonal by Löwdin's method, and our own script averages over energy, so counts and shares are approximate.", "A shell's centre is the mean energy of the middle 80% of its filled states, over all its element's atoms, and its marks are the means around their 10% and 90% points. Its count includes its share of the bonds, so a formally empty shell has one too.", "What a shell has below the lowest energy that is counted, as in the 2s bands of N, O and F, is left out, so its count can be short.", "Energies are from the Fermi level, and states are counted down to −12 eV, or −17 for Ga 4s. A shell may have gaps between its marks, so its centre is a mean and needn't be a level. Weight in a distant band can pull a mark far out, and the centre too.", "Densities of states are of both spins, and are converged to about 5%, except beside narrow peaks and in dips. Those at the Fermi level are averaged over about 0.1 eV, so beside a steep edge they take in its tail.", "The rest of the states lies in shells that aren't named, such as most elements' outer s, or in no orbital, as between the atoms. Most metals' empty p shells aren't projected on, so their neighbours' counts and shares take in part of that weight."], "caution": "The crystal's structure or ground state is in some doubt; see the notes after the results.", "structure": {"cell": {"a": 2.873, "c": 12.75}, "sites": [["V", "2g", 0, 0, 0.3461], ["V", "2h", "1/3", "2/3", 0.1669], ["Ga", "1a", 0, 0, 0], ["Si", "1d", "1/3", "2/3", 0.5], ["N", "2i", "2/3", "1/3", 0.2555]], "relaxed_in": "r²SCAN", "starting_structure": "a calculated one from the Open Quantum Materials Database"}, "values": {"filled_shells": {"V 3d": {"electrons_per_atom": 3.8, "centre_eV": -2.68, "lower_mark_eV": -6.7, "upper_mark_eV": -0.4}, "Ga 4s": {"electrons_per_atom": 1.1, "centre_eV": -6.82, "lower_mark_eV": -10.1, "upper_mark_eV": -3.2}, "Ga 4p": {"electrons_per_atom": 2.3, "centre_eV": -3.75, "lower_mark_eV": -8.3, "upper_mark_eV": -1.6}, "Si 3p": {"electrons_per_atom": 2.8, "centre_eV": -4.41, "lower_mark_eV": -8.9, "upper_mark_eV": -1.9}, "N 2p": {"electrons_per_atom": 4.1, "centre_eV": -6.36, "lower_mark_eV": -7.7, "upper_mark_eV": -4.7}}, "states_at_the_fermi_level_per_eV_per_atom": 0.7, "mean_states_per_eV_per_atom_in_ranges_from_the_fermi_level": {"−1.5 to 0 eV": 0.51, "−0.3 to 0 eV": 0.58, "0 to 0.3 eV": 0.77, "0 to 1.5 eV": 0.88}, "shares_at_the_fermi_level_percent": {"V 3d": 87, "N 2p": 4, "Si 3p": 3, "Ga 4p": 2, "Ga 4s": 1, "the rest": 3}, "states_at_the_fermi_level_per_eV_per_atom_of_its_element": {"V 3d": 1.22, "Ga 4s": 0.033, "Ga 4p": 0.11, "Si 3p": 0.17, "N 2p": 0.11}}, "ground_state": {"method": "r²SCAN", "program": "our DFT code", "energy_above_hull_meV_per_atom": 92, "magnetic_order": "antiferromagnetic"}, "notes_on_the_results": {"notes": ["Within 1.5 eV of the Fermi level the density of states, per eV and atom and averaged over about 0.1 eV, is highest (1.21) at +1.35 eV. Within 1.5 eV of the Fermi level it is lowest (0.34) at the lower end of that range.", "The remaining notes are on the crystal's structure and ground state.", "DFT often gives a metal weak moments that the real one lacks, so this one's may not be real.", "In its magnetic order, a distortion strains the crystal by up to 0.6% and shifts atoms by up to 0.01 Å, which is averaged out in the structure that is given."]}, "run_times": {"this_property": ["Our DFT code, r²SCAN single point with density of states (16 atoms, 252 k-points, 1,794-point k-mesh for the density of states, spin-polarised): 1.7 min on 16 vCPUs (AMD EPYC)."]}}